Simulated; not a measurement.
{"material": "rutile TiO₂ with 1 Al for Ti and 1 interstitial H in 16 formula units, in the lowest arrangement found, stress-free", "wanted": "its energy against competing phases", "series": ["rutile TiO₂ with n times 1 Al for Ti and 1 interstitial H, in the lowest arrangement found, stress-free: the share changes", "rutile TiO₂ with 1 M for Ti and 1 interstitial H in 16 formula units, in the lowest arrangement found, stress-free: M changes", "rutile TiO₂ with 1 Al for Ti in 16 formula units, made neutral, in the lowest arrangement found, stress-free: what makes it neutral changes"], "method": "Plane-wave PAW DFT in VASP 6.6.1 (a patched build, r10), at 0 K and without spin, in a neutral periodic cell, Ti₁₅AlHO₃₂. It has a cutoff of 600 eV, mostly the GW potentials, a correction for Pulay stress, and 8 k-points, moved a quarter of a step off Γ. The learned potential PET-MAD relaxed all 10 distinct arrangements of the added and missing atoms. It then searched for distortions from 214 shaken starts, and PBEsol relaxed its lowest 6 minima and went on from the lowest. The arrangements had two searches, of which the second and longer favoured symmetric ones, and replaced the first only if PBEsol put it 3 meV per formula unit lower. Each functional relaxed the atoms and the lattice itself, and went on downhill wherever a vibration at Γ was unstable, alone or with a strain, whose stiffness was taken from the learned potential. So only distortions with this cell's period were tried. Each other phase has its own search and relaxations, in a cell and on a k-mesh of its own. HSE06's energies are for the r²SCAN+rVV10 structures, as PBEsol's on a fine k-mesh plus the hybrid's change from it on a coarse one.", "definitions": "A formula unit is that of the undoped host, TiO₂, with its share of any added or missing atoms. Energies have no zero-point or thermal part, and no surfaces. A cell's framework is the bonds of the cations on Ti's sites, up to 1.3 times each one's mean length. The cell counts as its phase while it keeps most of the ideal framework's bonds, gains few others, and keeps roughly its shape, so it may be tilted, distorted, or rebuilt around a dopant. Coordinations are Hoppe's effective ones.", "known_errors": ["Against measurements, where the first method is judged by marks that were set beforehand.", "The enthalpy from undoped rutile to anatase, brookite and α-PbO₂-type TiO₂, in r²SCAN+rVV10, PBEsol, the LDA and HSE06: 3 changes are off by 169%, 287%, 240% and 305% of their mean size (mark 50%); the sign is right in 0, 0, 0 and 0 of 3 (mark 100%). That misses.", "Every method here puts undoped anatase, brookite and α-PbO₂-type TiO₂ below rutile, though all three are measured to lie above it.", "In four cases, finer k-meshes moved these energies by up to 1.5 meV per formula unit (6% of that difference), and HSE06's by up to 4 meV (1% of that one).", "A doped cell is one arrangement, and not an average over them. So the arrangement, and the cell's shape, can decide the sign of a change, and of a trend with the share.", "The learned potential slightly favours polar forms. Of the first 135 cells that were searched again from another seed, two ended lower, by 1 and 4 meV per formula unit. "], "the anatase phase's energy over the rutile one's, in meV per formula unit": {"r²SCAN+rVV10": 9.9, "PBEsol": -45.6, "LDA": -18.5, "HSE06": -75.2, "methods_agree_on_the_sign": "no"}, "changes": {"from": "rutile TiO₂, stress-free", "the anatase phase's energy over the rutile one's, in meV per formula unit": {"r²SCAN+rVV10": 14.2, "PBEsol": 17.2, "LDA": 16.1, "HSE06": 16.1, "methods_agree_on_the_sign": "yes"}}, "each_phase_in_r²SCAN+rVV10": {"rutile": {"space_group": "P1", "a_b_c_A": [4.616, 4.552, 2.946], "volume_per_formula_unit_A3": 30.95, "mean_bond_A_and_coordination": {"Ti": [1.948, 5.8], "Al": [1.909, 6.0], "H": [0.978, 1.0]}, "framework's_bonds": {"ideal": 96, "lost": 0, "new": 0}, "largest_shift_from_an_ideal_site_A": 0.23, "HSE06_gap_eV": 3.48}, "anatase": {"space_group": "P1", "a_b_c_A": [3.769, 3.775, 9.498], "volume_per_formula_unit_A3": 33.79, "mean_bond_A_and_coordination": {"Ti": [1.943, 5.9], "Al": [1.899, 6.0], "H": [0.976, 1.0]}, "framework's_bonds": {"ideal": 96, "lost": 0, "new": 0}, "largest_shift_from_an_ideal_site_A": 0.37, "HSE06_gap_eV": 3.71}}, "run_times": ["a search with the learned potential PET-MAD, 2 runs (49 atoms): 288 to 297 s each on 16 vCPUs (AMD EPYC).", "a search with the learned potential PET-MAD, 2 runs (49 atoms): 268 to 524 s each on 32 vCPUs (AMD EPYC).", "PBEsol relaxation in VASP, 9 runs (49 atoms): 267 to 1,209 s each on 32 vCPUs (AMD EPYC, Intel Xeon).", "PBEsol forces on displaced atoms in VASP, 36 runs (49 atoms): 1,003 to 5,011 s each on 32 vCPUs (AMD EPYC, Intel Xeon).", "forces on displaced atoms in VASP, with no result as it passed its time limit: 9,004 s on 32 vCPUs (AMD EPYC).", "r²SCAN+rVV10 relaxation in VASP, 3 runs (49 atoms): 1,265 to 1,861 s each on 32 vCPUs (AMD EPYC, Intel Xeon).", "PBEsol permittivity and Born charges by perturbation theory in VASP, 3 runs (49 atoms): 1,971 to 2,816 s each on 32 vCPUs (AMD EPYC, Intel Xeon).", "r²SCAN+rVV10 forces on displaced atoms in VASP, 19 runs (49 atoms): 909 to 4,974 s each on 32 vCPUs (AMD EPYC, Intel Xeon).", "r²SCAN+rVV10 relaxation under constant forces in VASP, 4 runs (49 atoms): 1,492 to 2,499 s each on 32 vCPUs (AMD EPYC).", "r²SCAN+rVV10 levels on a fine mesh in VASP (49 atoms): 1,337 s on 32 vCPUs (AMD EPYC).", "PBEsol relaxation under constant forces in VASP, 3 runs (49 atoms): 492 to 1,245 s each on 32 vCPUs (AMD EPYC, Intel Xeon).", "PBEsol levels on a fine mesh in VASP, 3 runs (49 atoms): 732 to 1,054 s each on 32 vCPUs (AMD EPYC).", "LDA relaxation in VASP, 2 runs (49 atoms): 339 to 1,133 s each on 32 vCPUs (AMD EPYC).", "LDA forces on displaced atoms in VASP, 12 runs (49 atoms): 161 to 1,512 s each on 32 vCPUs (AMD EPYC, Intel Xeon).", "LDA permittivity and Born charges by perturbation theory in VASP (49 atoms): 2,930 s on 32 vCPUs (AMD EPYC).", "LDA relaxation under constant forces in VASP, 2 runs (49 atoms): 768 to 965 s each on 32 vCPUs (AMD EPYC).", "LDA levels on a fine mesh in VASP (49 atoms): 863 s on 32 vCPUs (AMD EPYC).", "HSE06 single point in VASP, 2 runs (49 atoms): 1,504 to 2,660 s each on 32 vCPUs (AMD EPYC).", "dielectric-dependent hybrid single point in VASP (49 atoms): 1,966 s on 32 vCPUs (Intel Xeon)."]}